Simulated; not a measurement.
{"formula": "Cu2CoSnSe4", "space_group": "I-42m", "property": "surface energy and band edges", "of": {"face": "(0 0 1)", "termination": "half a plane of Cu, with 2 Se at 1.32 Å beneath it as cut"}, "method": {"name": "r²SCAN on a slab, with HSE06 for the band edges that are marked so", "program": "dft", "known_error": "Magnets with a gap are untested, and on ten faces of other crystals ionisation energies were on average 0.8 eV too low in r²SCAN and 0.4 eV off in HSE06, and up to 1.7 and 1.1 too low."}, "notes": ["Those differ slightly, which adds to the error of any difference between the runs, and can by itself fail a check.", "The slab was started in the crystal's magnetic order, and no other was tried at the face.", "The moments are sizes, for each element's outermost atoms, however deep those lie. Each is within a sphere whose radius is about 0.4 of its atom's shortest bond, so a change in that bond at the face changes the value by that alone.", "The cut leaves half of one plane on each side, and a face that ends in a whole plane can have very different values.", "The cut breaks 12.5 Cu–Se (2.40 Å) bonds per nm², for the two new faces together.", "The slab's atoms weren't shaken in DFT, so any distortion that orders the orbitals at the face may have been missed. In our tests with a U on six faces whose ions have a choice of orbitals, shaking lowered two surface energies, by 12 and 23%.", "The slab is bare and stoichiometric. A learned potential (PET-OMat) chose its cut and starting positions, from which r²SCAN relaxed it, with its middle held. A reconstruction may have been missed.", "The values leave out spin–orbit coupling.", "The remaining notes are on the crystal's structure and ground state.", "r²SCAN can choose the wrong magnetic order, or give one to a crystal that really has none."], "caution": "Some of these results are doubtful; see the notes after them.", "values": {"surface_energy_J_per_m2": 0.36, "ionisation_energy_eV": 4.97, "electron_affinity_eV": 4.6, "ionisation_energy_hse06_eV": 5.42, "electron_affinity_hse06_eV": 4.38, "gap_at_face_eV": 0.37, "tensile_surface_stress_averaged_over_directions_N_per_m": 0.0, "outer_atoms_move_out_from_slab_middle_A": {"Cu": -1.22}, "moment_within_spheres_of_topmost_atoms_μB": {"Co": 2.31}, "their_moment_within_spheres_in_the_crystal_μB": {"Co": 2.27}}, "structure": {"cell": {"a": 5.667, "c": 11.283}, "sites": [["Cu", "4d", 0, 0.5, 0.25], ["Co", "2a", 0, 0, 0], ["Sn", "2b", 0, 0, 0.5], ["Se", "8i", 0.2359, 0.2359, 0.1328]], "relaxed_in": "r²SCAN", "starting_structure": "a measured one from the Crystallography Open Database", "slab": {"atoms": 48, "thickness_A": 16.9, "surface_cell": {"a": 5.67, "b": 11.33, "gamma": 90.0}}}, "ground_state": {"method": "r²SCAN", "program": "dft", "energy_above_hull_meV_per_atom": 0, "magnetic_order": "antiferromagnetic"}, "notes_on_the_results": {"notes": ["Relaxing moves Cu atoms by up to 1.2 Å, so the values are of a face that has rearranged, and may no longer end as it was cut.", "The remaining notes are on the crystal's structure and ground state.", "Without a U, the gap in r²SCAN of a compound with moments on an open d shell can be several times too narrow."]}, "run_times": {"this_property": ["The learned potential PET-OMat, first guess at the structure, which DFT may not use (16 atoms): 10 s on 4 vCPUs (AMD EPYC).", "The learned potential PET-OMat, screening and relaxations of candidate slabs, 3 runs (at most 96 atoms): from 64 s (1 face) to 3.9 min (13 faces) on 16 vCPUs, summing to 6.7 min.", "r²SCAN relaxation in a fixed cell, 6 runs (spin-polarised, cell with vacuum): from 55 s (32 atoms, 8 k-points, 4 steps) to 17 min (64 atoms, 9 k-points, 8 steps) on 16 vCPUs (AMD EPYC), summing to 45 min.", "r²SCAN relaxation in a fixed cell (80 atoms, 18 k-points, spin-polarised, cell with vacuum, 4 steps): 5.3 min on 32 vCPUs (AMD EPYC).", "r²SCAN single point, 13 runs (spin-polarised): from 26 s (32 atoms, 6 k-points, cell with vacuum) to 16 min (48 atoms, 40 k-points, cell with vacuum) on 16 vCPUs (AMD EPYC), summing to 57 min.", "r²SCAN single point, 4 runs (spin-polarised, cell with vacuum): from 10 min (64 atoms, 36 k-points) to 22 min (80 atoms, 40 k-points) on 32 vCPUs, summing to 63 min.", "r²SCAN single point with band energies, 2 runs (spin-polarised): 24 s (16 atoms, 64 k-points, bands at 1 k-point) and 3.9 min (48 atoms, 15 k-points, bands at 18 k-points, cell with vacuum) on 16 vCPUs (AMD EPYC).", "r²SCAN single point with band energies (16 atoms, 25 k-points, bands at 1 k-point, spin-polarised): 21 s on 4 vCPUs (AMD EPYC).", "HSE06 single point with band energies (16 atoms, 25 k-points, bands at 6 k-points, spin-polarised): 3.0 min on 16 vCPUs (AMD EPYC).", "HSE06 single point (32 atoms, 6 k-points, spin-polarised, cell with vacuum): 5.8 min on 16 vCPUs (AMD EPYC).", "HSE06 single point (64 atoms, 4 k-points, spin-polarised, cell with vacuum): 13 min on 32 vCPUs (Intel Xeon).", "HSE06 single point, with its SCF unconverged (48 atoms, 6 k-points, spin-polarised, cell with vacuum): 16 min on 32 vCPUs (AMD EPYC).", "HSE06 single point, unfinished (48 atoms, 6 k-points, spin-polarised, cell with vacuum): 13 h on 32 vCPUs (AMD EPYC).", "r²SCAN single point (96 atoms, 36 k-points, spin-polarised, cell with vacuum): 5.2 h on 32 vCPUs (Intel Xeon).", "r²SCAN relaxation in a fixed cell (96 atoms, 16 k-points, spin-polarised, cell with vacuum, 6 steps): 15 min on 32 vCPUs (AMD EPYC).", "r²SCAN single point (96 atoms, 36 k-points, spin-polarised, cell with vacuum): 44 min on 32 vCPUs (Intel Xeon).", "r²SCAN single point (64 atoms, 4 k-points, spin-polarised, cell with vacuum): 3.2 min on 16 vCPUs (AMD EPYC).", "Together these used 684 vCPU-hours.", "These runs were for 4 cuts of its faces together."]}}